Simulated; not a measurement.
{"subject": "Diffusion of one Ti adatom on bare NiSi(010), in the setting Pnma, whose b is the shortest axis", "series": ["Adatoms on bare NiSi(010), in the setting Pnma, whose b is the shortest axis, in which the adatom changes", "Ti adatoms on bare faces of compounds and semiconductors, in which the substrate changes"], "substrate": "The cell has Ni₄₀Si₄₀ and one adatom, in 10.18 × 11.09 Å at 90°, and is 22.1 Å high. The slab was cut from the bulk crystal, with 5 atomic layers. The lowest 2 are held at the bulk's places. Its lattice constants are r²SCAN+rVV10's. This five-layer slab takes a (1×2) distortion of up to 0.5 Å, which is calculated and not a measured one, and an adsorbate can change it. So a structure in which the slab's atoms have moved far can count some of that gain as binding. The clean slab was relaxed in each semilocal method, also from one random shake, which found nothing lower by over 0.02 eV.", "method": {"r²SCAN+rVV10": "Plane-wave PAW in the DFT code, with a cutoff of 510 eV (the middle of a smooth one), 3 × 3 k-points centred on Γ, Gaussian smearing of 0.15 eV extrapolated to zero, and a dipole correction. Spin is collinear, with a free moment. Each site and saddle is converged to 0.03 eV/Å on DFT's own forces, and each saddle's DFT curvature along its path is negative or nearly zero, unless a doubt says otherwise. Forces had an SCF tolerance of 1e-6 eV an atom, which is looser than the default. Each energy had the default, and the program's search for lower electronic states.", "rev-vdW-DF2": "Converged in the same way in the same cell, with a cutoff of 420 eV. r²SCAN+rVV10's points didn't give its barriers, so it had a search of its own, from those paths.", "RPBE": "Converged in the same way in the same cell, with a cutoff of 420 eV. r²SCAN+rVV10's points didn't give its barriers, so it had a search of its own, from those paths.", "search": "The learned potential PET-OMat-S v1.0.0 and then PET-MAD-S v1.6.0, corrected to this case's 67 r²SCAN+rVV10 points, proposed the structures. From 25 unlike places it found 4 sites and traced 14 paths between sites. Exchange with the surface's atoms isn't covered. Every energy here is DFT's, but which sites a saddle joins, and the stability of each point in other directions, rest on that corrected potential.", "left_out": "The energies have no zero-point or thermal part, and no spin–orbit coupling. The cell is neutral, and the surface has no defects but those named."}, "known_errors": ["Against 87 measured barriers on flat faces, mostly of metals, r²SCAN+rVV10's median error is 26% (0.08 eV), more often too high than too low, which misses our mark of 20%. Between cases that share an adatom or a substrate and differ by over 0.1 eV, it has the right order in 169 of 186 pairs, with a mean error of 47% of the mean difference. The measurements have errors too, and those of different laboratories sometimes differ severalfold. Only 9 of them aren't on metals (Ge(001), Si(001), TiO2(110), graphene), and there the median error is 31% (0.09 eV), or 26% in PBEsol.", "Against 26 measured adsorption energies of metal atoms, nearly all on metals, r²SCAN+rVV10's median error is 26% (0.53 eV; always guessing the measured median gives 15%), and it binds too strongly in 21. That misses our mark of 10%.", "A harder search from other starts, begun on another potential, was made for 19 random cases of this sort (4 slower ones, on the less symmetric faces above all, had not ended, and may do worse). It changed 1 of 18 barriers by over 0.03 eV (+0.12 eV), and 3 more had a value in only one of the searches. Rearranged structures are only met by chance, and it met one over 0.1 eV below the usual search's lowest in 4 of those cases. In one its lowest site was 0.1 eV (3%) lower.", "Thicker or wider slabs of this sort weren't tried with an adatom."], "meanings": "An adsorption energy is from the clean slab and the free atom, and is negative where the atom binds. A barrier for hopping is the highest saddle on the lowest route that was found from the adatom's lowest site to a copy of it, less that site's energy. A structure counts as rearranged, and not as a site, if an atom of the slab has left its place, or if the adatom lies over 2 Å below where it would touch the slab from above (by covalent radii).", "doubts": ["Some of these results are doubtful; see the notes after them."], "energies_eV": {"adsorption energy": {"r²SCAN+rVV10": -5.518, "rev-vdW-DF2": -5.88, "RPBE": -5.346}, "adsorption energy in the rearranged structure": {"r²SCAN+rVV10": -5.642}}, "not_found": ["RPBE has no barrier for hopping in the easiest direction, as it didn't converge on a saddle at the top of the path.", "The barrier for hopping in the easiest direction isn't given, as the searches disagree on the route. r²SCAN+rVV10's has its top at 1.41 eV, and at 1.39 in rev-vdW-DF2, whose own search found another at 0.67. Which of them is right wasn't settled.", "Nor is the barrier for hopping in any other direction."], "agreement_between_methods": ["The adsorption energy spans 0.534 eV among these 3 methods, or 10% of their mean size.", "They agree on the sign of each energy that more than one of them gives."], "sites_and_saddles_in_r²SCAN+rVV10": {"lowest site": {"nearest_neighbours_A": "1 Ni at 2.42, 2 Si at 2.48, 1 Si at 2.66, 1 Ni at 2.76", "height_over_the_clean_slab's_outermost_atom_A": 0.92, "most_displaced_atom_of_the_slab": "Si, by 0.88 Å", "adatom's_Bader_charge_e": 1.28, "adatom's_Hirshfeld_moment_muB": 0.69, "cell's_moment_muB": 1.12, "change_in_the_work_function_eV": -0.39, "atoms_around_the_adatom_A": "Ti 0.00 0.00 0.00; Ni 1.12 -1.93 -0.93; Si -2.33 -0.34 -0.75; Si 0.35 2.33 -0.77; Si -0.41 -1.02 -2.42; Ni 1.23 0.64 -2.39; Si 2.71 -0.36 -0.74; Ni -1.28 1.23 -2.31; Ni -1.36 -2.60 -0.98; Ni -1.42 3.72 -0.95"}, "saddle of the hop in the easiest direction, whose barrier isn't given": {"energy_over_the_lowest_site_eV": 1.405, "nearest_neighbours_A": "1 Ni at 2.28, 1 Si at 2.40, 1 Si at 2.45", "height_over_the_clean_slab's_outermost_atom_A": 0.31, "most_displaced_atom_of_the_slab": "Si, by 1.01 Å, with its neighbours 1 Ni at 2.18, 1 Ni at 2.36, 1 Ti at 2.45 Å", "adatom's_Bader_charge_e": 1.3, "adatom's_Hirshfeld_moment_muB": 0.0, "change_in_the_work_function_eV": -0.09, "adatom's_rough_share_of_the_motion_along_the_path": 0.23, "atoms_around_the_adatom_A": "Ti 0.00 0.00 0.00; Ni -0.23 0.08 -2.26; Si -1.44 -1.91 0.17; Si 1.81 1.59 0.42; Si 0.42 -2.11 -1.69; Ni -0.19 2.74 -0.08; Ni 2.20 -0.49 -1.65; Si -1.58 1.75 -1.58; Ni -2.74 -0.48 -1.71; Ni 2.05 -2.93 -0.41; Si 3.04 1.69 -1.76; Si 1.44 0.66 -3.59; Ni -0.43 -3.93 -0.34; Si -3.76 1.22 -0.54; Si -1.29 -1.15 -3.69; Si 0.61 3.55 -1.98; Si 3.82 -1.62 -0.43"}, "saddle of the hop in another direction, whose barrier isn't given": {"energy_over_the_lowest_site_eV": 1.539, "nearest_neighbours_A": "1 Si at 2.39, 1 Si at 2.44, 1 Ni at 2.86, 1 Ni at 2.99", "height_over_the_clean_slab's_outermost_atom_A": 1.45, "most_displaced_atom_of_the_slab": "Si, by 0.91 Å, with its neighbours 1 Ni at 2.24, 1 Ni at 2.30, 1 Ti at 2.39, 1 Si at 2.40, 1 Ni at 2.40 Å", "adatom's_Bader_charge_e": 1.05, "adatom's_Hirshfeld_moment_muB": 1.38, "cell's_moment_muB": 1.43, "change_in_the_work_function_eV": -0.86, "adatom's_rough_share_of_the_motion_along_the_path": 0.93, "atoms_around_the_adatom_A": "Ti 0.00 0.00 0.00; Si 1.44 -1.32 -1.37; Si -1.37 1.49 -1.36; Ni -0.31 -0.19 -2.84; Ni -0.41 -2.59 -1.44; Si 0.55 2.02 -2.89; Ni 2.22 0.41 -2.84; Ni 2.08 2.87 -1.49; Si -1.92 -1.80 -2.91; Ni -0.42 3.68 -1.55; Ni -2.88 0.42 -2.87"}, "rearranged structure": {"energy_over_the_lowest_site_eV": -0.123, "nearest_neighbours_A": "1 Ni at 2.53, 1 Si at 2.59, 1 Si at 2.60, 1 Si at 2.61, 1 Ni at 2.67, 1 Si at 2.75, 1 Ni at 2.84, 1 Ni at 2.88", "height_over_the_clean_slab's_outermost_atom_A": 0.22, "most_displaced_atom_of_the_slab": "Ni, by 3.54 Å, with its neighbours 1 Si at 2.19, 1 Si at 2.22, 1 Si at 2.33, 1 Ni at 2.41, 1 Ni at 2.48, 1 Ni at 2.55, 1 Ni at 2.63, 1 Ti at 2.67 Å", "adatom's_Bader_charge_e": 1.38, "adatom's_Hirshfeld_moment_muB": 0.0, "change_in_the_work_function_eV": -0.03, "atoms_around_the_adatom_A": "Ti 0.00 0.00 0.00; Ni -0.04 -1.57 -1.98; Si -1.71 -0.08 -1.95; Si 0.91 1.73 -1.71; Si -0.88 2.44 -0.23; Ni 0.98 -2.48 0.09; Si 2.55 -0.94 0.36; Ni 2.57 1.17 -0.28; Ni -2.64 1.10 -0.32; Si -1.20 -2.64 -0.03; Si -3.24 -1.03 -0.14; Ni -0.06 0.54 -3.48; Ni 2.62 -2.21 -1.85; Si 3.46 -0.08 -1.89; Ni -2.55 -2.28 -1.98; Si 1.62 -0.99 -3.51"}}, "in_the_other_searches": {"rev-vdW-DF2": {"lowest site": {"nearest_neighbours_A": "1 Ni at 2.50, 1 Si at 2.50, 1 Si at 2.51, 1 Si at 2.56, 1 Si at 2.60, 1 Ni at 2.74, 1 Ni at 2.80, 1 Ni at 2.97", "size_of_the_adatom's_moment_muB": 0.0}, "saddle of the easiest hop": {"nearest_neighbours_A": "1 Si at 2.46, 1 Ni at 2.49, 1 Si at 2.52, 1 Si at 2.54, 1 Ni at 2.60, 1 Ni at 2.66", "size_of_the_adatom's_moment_muB": 0.0}}, "RPBE": {"lowest site": {"nearest_neighbours_A": "1 Si at 2.50, 1 Si at 2.53, 1 Ni at 2.53, 1 Si at 2.58, 1 Si at 2.61, 1 Ni at 2.75, 1 Ni at 2.92, 1 Ni at 2.99", "size_of_the_adatom's_moment_muB": 0.0}}}, "clean_surface": {"work_function_eV": {"r²SCAN+rVV10": 4.83, "rev-vdW-DF2": 4.97, "RPBE": 4.65}, "top_layer's_d_band_centre_from_the_Fermi_level_eV": {"r²SCAN+rVV10": {"Ni": -1.93}}}, "free_atom": {"moment_muB": {"r²SCAN+rVV10": 4.0, "rev-vdW-DF2": 3.5, "RPBE": 3.7}, "note": "Each is that method's lowest state, while the real atom has 2 unpaired electrons (by ASE's table)."}, "notes_on_the_results": {"doubts": ["The search met a structure in which the atom has gone beneath the surface, or displaced or reacted with its atoms, and which is 0.12 eV lower in r²SCAN+rVV10 and 0.06 eV lower in rev-vdW-DF2. So any barriers are those of a metastable adatom, and the barrier to that structure, which wasn't calculated, may be lower.", "In rev-vdW-DF2 a path between sites that is lower than the hop leads down into a rearranged structure, on the corrected potential. It wasn't counted as a hop, so the atom may well sink or react before it hops, and no rates are given.", "At the lowest site an atom far from the adatom has moved by 0.8 Å, so its energy probably depends on the cell's size.", "At the saddle of the hop in another direction an atom far from the adatom has moved by 0.9 Å, so its energy probably depends on the cell's size."]}, "run_times": ["r²SCAN+rVV10 relaxation of a clean slab (80 atoms): 416 s on 16 vCPUs (AMD EPYC).", "search for sites and paths on the learned potential PET-OMat-S v1.0.0 (81 atoms): 847 s on 8 vCPUs (Intel Xeon).", "r²SCAN+rVV10 single points that steer the search in the DFT code, 25 runs (81 atoms): 114 to 855 s each on 16 vCPUs (AMD EPYC, Intel Xeon, Intel Xeon 6975P-C, Intel Xeon Platinum 8488C).", "search for sites and paths on the learned potential PET-MAD-S v1.6.0, corrected to the DFT points so far, 11 runs (81 atoms): 476 to 4,544 s each on 8 vCPUs (AMD EPYC, Intel Xeon).", "r²SCAN+rVV10 points that settle a minimum, and its search for lower states, in the DFT code, 3 runs (81 atoms): 838 to 1,337 s each on 16 vCPUs (AMD EPYC, Intel Xeon).", "r²SCAN+rVV10 points that settle a saddle, and its search for lower states, in the DFT code, 4 runs (81 atoms): 555 to 1,481 s each on 16 vCPUs (AMD EPYC, AMD EPYC 9755, Intel Xeon).", "r²SCAN+rVV10 single point of a clean slab, with the search for lower states, in the DFT code (80 atoms): 361 s on 16 vCPUs (AMD EPYC).", "r²SCAN+rVV10 states of a free atom in the DFT code (1 atoms): 75 s on 8 vCPUs (AMD EPYC).", "r²SCAN+rVV10 single points for the adatom's vibrations in the DFT code, 2 runs (81 atoms): 807 to 1,254 s each on 16 vCPUs (Intel Xeon).", "rev-vdW-DF2 relaxation of a clean slab, 2 runs (80 atoms): 69 to 359 s each on 16 vCPUs (AMD EPYC).", "rev-vdW-DF2 single point of a clean slab, with the search for lower states, in the DFT code (80 atoms): 268 s on 16 vCPUs (AMD EPYC).", "rev-vdW-DF2 states of a free atom in the DFT code (1 atoms): 72 s on 8 vCPUs (AMD EPYC).", "rev-vdW-DF2 points that settle a minimum, and its search for lower states, in the DFT code, 4 runs (81 atoms): 321 to 918 s each on 16 vCPUs (AMD EPYC, Intel Xeon).", "rev-vdW-DF2 points that settle a saddle, and its search for lower states, in the DFT code, 6 runs (81 atoms): 323 to 1,278 s each on 16 vCPUs (AMD EPYC, Intel Xeon).", "rev-vdW-DF2 single points that steer the search in the DFT code, 13 runs (81 atoms): 98 to 247 s each on 16 vCPUs (AMD EPYC, AMD EPYC 9755, Intel Xeon).", "search for sites and paths on the learned potential PET-MAD-S v1.6.0, corrected to the DFT points so far, 5 runs (81 atoms): 610 to 1,073 s each on 16 vCPUs (AMD EPYC, Intel Xeon).", "RPBE relaxation of a clean slab, 2 runs (80 atoms): 72 to 284 s each on 16 vCPUs (AMD EPYC).", "RPBE single point of a clean slab, with the search for lower states, in the DFT code (80 atoms): 242 s on 16 vCPUs (AMD EPYC).", "RPBE states of a free atom in the DFT code (1 atoms): 65 s on 8 vCPUs (AMD EPYC).", "RPBE points that settle a minimum, and its search for lower states, in the DFT code, 5 runs (81 atoms): 284 to 985 s each on 16 vCPUs (AMD EPYC, Intel Xeon).", "RPBE points that settle a saddle, and its search for lower states, in the DFT code, 8 runs (81 atoms): 278 to 1,210 s each on 16 vCPUs (AMD EPYC, Intel Xeon).", "search for sites and paths on the learned potential PET-OMat-S v1.0.0, corrected to the DFT points so far (81 atoms): 2,854 s on 8 vCPUs (AMD EPYC).", "RPBE single points that steer the search in the DFT code, 17 runs (81 atoms): 65 to 397 s each on 16 vCPUs (AMD EPYC, AMD EPYC 9755, Intel Xeon, Intel Xeon 6975P-C)."]}